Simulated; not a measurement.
{"defect": "Ge in place of Si", "place": "0.9 Å into the amorphous SiO₂ from interface 2, amorphous InGaZnO₄ over amorphous SiO₂", "stack": "amorphous SiO₂ on amorphous InGaZnO₄", "series": ["Ge on the Si site of amorphous SiO₂ in a stack of amorphous SiO₂ on amorphous InGaZnO₄, by its depth at interface 2, amorphous InGaZnO₄ over amorphous SiO₂"], "model": "The clean cell has 245 atoms and is 11.0 × 11.0 Å in the plane. It repeats 14 Å of amorphous InGaZnO₄ and 12 Å of amorphous SiO₂, with no vacuum. The periodic stack has 14 Å of amorphous InGaZnO₄ and 12 Å of amorphous SiO₂, with two abrupt interfaces and no hydrogen. Both glasses were melted and quenched together, with walls to keep their cations from mixing, on the learned potential NEP89, and then annealed on the learned potential PET-MAD, while a restraint kept the layers from polarising along the normal. This one was chosen from 8 that r²SCAN relaxed, by their energies, gaps, built-in fields and odd coordinations. r²SCAN aged it by keeping whichever of 644 local disturbances lowered it, and relaxed its atoms and its period at a fixed area. The disorder of so small a cell leaves a built-in field of about 0.6 V/nm in the amorphous SiO₂, in r²SCAN. It is one model of many possible local structures.", "method": "Plane-wave PAW DFT in our DFT code, with waves that fade out about a cutoff of 510 eV and end at 561, the one k-point (¼, ¼, ¼) and 0.01 eV of Gaussian smearing. The meta-GGA r²SCAN and the screened hybrid HSE06 each relaxed all the atoms, at a fixed lattice. The learned potential PET-MAD, which knows no charge, relaxed 48 starts near this site and proposed 14 forms. Rough neutral single points, and then the relaxed states' orbitals, suggested which charges could be stable with the Fermi level between about -1.1 and 4.2 eV on HSE06's scale below. No charge past ±4 was tried, nor past ±2 in a cell that differs from the clean one only by an O atom or an added H. r²SCAN relaxed the likeliest forms, and some that were built by rule, with the charge +4, +3, +2, +1, 0 or −1. In each charge that it held, it also relaxed any new form among the lowest two that another learned potential found from those forms and 32 or more distortions. That search had two rounds, whose starts and forms are counted together, repeats included. The second had more and other distortions, and handed up to twice as many forms to r²SCAN. HSE06 relaxed the lowest of them and further starts, with the charge 0 or −1. Each charge's lowest state was then solved again, in every functional, with a free spin and a search for lower electronic states. A charge counts only if it stays at the defect. Its periodic images are removed by this study's own solution of Komsa and Pasquarello's model, with a Gaussian charge and a fitted dipole between layers of calculated permittivity, lined up at the far atoms. As a check, HSE06 relaxed each state again in a cell of twice the area, without that search. A layer's band edges are calculated apart, in the same functional on a k-mesh, and lined up by the potential at its inner atoms. They are the bulk material's, and lack a thin layer's confinement, though a monolayer's are those of the lone sheet. A crystal's have r²SCAN's shift from spin–orbit coupling, which nothing else has, and a glass's lie in the tails of its bands. No energy has vibrations or temperature.", "known_errors": "Against 10 measured levels of dangling bonds at Si and SiC under SiO₂, HSE06 was 0.58 eV off on average (28% of the gap). That failed our check, as it did no better between like cases than predicting no change. On Si its +1/0 levels were on average 0.31 eV too low (28%), and its 0/−1 levels 0.13 eV too high (12%). On SiC those of a C adatom over a second-layer C, which may not be the measured centre, were 2.01 eV too high (62%). Against 46 measured levels of main-group defects in bulk crystals, placed in the middle of such stacks' channels, HSE06 gave a value for 43, and was 0.13 eV off on average (7% of the gap). That missed our marks, but beat predicting no change between like cases. Against 24 measured levels of transition metals placed likewise, HSE06 was 0.18 eV off on average (13% of the gap). That passed our check. Against 9 measured levels in insulators, which are less surely assigned, HSE06 gave a value for 7, and was 0.54 eV off on average (8% of the insulator's calculated gap), mostly too low. That missed our marks, but beat predicting no change between like cases. Against 36 measured valence offsets at insulators, HSE06 was 0.73 eV off on average (36% of their size), mostly too low. That missed our marks, but beat predicting no change between like cases. HSE06's isotropic hyperfine couplings were a median of 22% from 9 measured ones. That missed our marks, but beat predicting no change between like cases. This stack's HSE06 barrier for holes from amorphous InGaZnO₄ into amorphous SiO₂, as a mean over its interfaces, is 0.81 eV (51%) under one laboratory's measurement. A 4×4 k-mesh moved r²SCAN's formation energies of seven defects by up to 0.03 eV (about 1%) in a stack on Si that is 12 Å wide, and a Si vacancy's by 0.18 eV (about 5%) in one of 11 Å. The search for forms had one round unless the method says two, and it can miss a lower one, above all in a glass. After one round, a harder search put some charge over 0.1 eV lower in r²SCAN in 18 of 70 random defects, by 0.55 eV on average (19% of those formation energies) and up to 1.3. After two, a third round did so in 8 of 50 others, by 0.47 eV on average (23% of those formation energies) and up to 1.0. A state with fewer than two unpaired electrons had our DFT code's light search for lower electronic states, and its standard one lowered none of 180 such states. In 139 defects, VASP's r²SCAN levels on the same structures differed by 0.02 eV on average (0.8% of the first layer's HSE06 gap).", "notes": ["None of the other charges that were tried gave HSE06 a deep level in that range. This cell can't show a shallow level.", "The defect may have further levels in its own layer's wider gap, since a charge whose orbital lies in the bands of amorphous InGaZnO₄ can't be kept on it here."], "conventions": "Edges, levels and orbitals count from each functional's own valence edge of amorphous InGaZnO₄, where that layer comes nearest to the defect. A formation energy has the Fermi level there, and exchanges atoms with Ge and Si. A solid element has its r²SCAN structure, a dense k-mesh, and no spin unless it's Cr, Mn, Fe, Co or Ni. Atoms keep their numbers in the clean stack. The near atoms' places count from the defect's centre, with z across the layers. Each is at its periodic image nearest that, so a bond may cross the cell's edge. An IAO charge is an atom's charge in our DFT code's intrinsic atomic orbitals.", "the_site_in_the_clean_stack_in_HSE06": {"atoms": [{"atom": "Si152", "bonds_angstrom": ["O 1.624", "O 1.625", "O 1.642", "O 1.652"], "bond_angles_degrees": [105.4, 106.5, 108.9, 109.9, 110.1, 115.9], "iao_charge": 1.81}]}, "band_edges_eV": {"HSE06": {"amorphous InGaZnO₄": {"valence": 0.0, "conduction": 2.62}, "amorphous SiO₂": {"valence": -1.1, "conduction": 6.37}}, "HISS": {"amorphous InGaZnO₄": {"valence": 0.0, "conduction": 3.55}, "amorphous SiO₂": {"valence": -1.26, "conduction": 7.29}}, "TASK": {"amorphous InGaZnO₄": {"valence": 0.0, "conduction": 2.47}, "amorphous SiO₂": {"valence": -1.31, "conduction": 7.18}}, "r²SCAN": {"amorphous InGaZnO₄": {"valence": 0.0, "conduction": 1.51}, "amorphous SiO₂": {"valence": -1.1, "conduction": 5.26}}}, "lowest held charges as the Fermi level rises through the gap of amorphous InGaZnO₄": {"HSE06": ["0"], "HISS": ["0"], "TASK": ["0"], "r²SCAN": ["0"]}, "charge_states": [{"charge": "0", "formation_energy_eV": {"HSE06": 3.44, "HISS": 3.63, "r²SCAN": 3.53}, "in_HSE06": {"net_spin_moment_mu_B": 0, "atoms": [{"atom": "Ge246", "bonds_angstrom": {"O222": 1.737, "O99": 1.74, "O217": 1.751, "O118": 1.765}, "bond_angles_degrees": [106.1, 107.4, 107.7, 109.3, 109.7, 116.4], "iao_charge": 1.68}], "new_bonds_angstrom": {"O99–Ge246": 1.74, "O118–Ge246": 1.77, "O217–Ge246": 1.75, "O222–Ge246": 1.74}, "largest_move_of_a_host_atom_angstrom": {"within 5 Å": 0.17, "beyond": 0.09}, "included_correction_for_periodic_images_eV": 0.0, "near_atoms_angstrom": {"Ge246": [0.0, 0.0, 0.0], "O222": [-0.17, 0.13, 1.72], "O99": [-1.6, -0.06, -0.67], "O217": [0.73, 1.46, -0.62], "O118": [0.85, -1.51, -0.35], "O90": [2.37, 1.28, 1.47], "Si154": [-2.74, 1.06, -0.88], "Si153": [0.94, -2.93, 0.48], "Si160": [0.61, 2.77, -1.57], "Zn59": [0.68, 1.48, 2.96], "O213": [-0.08, -2.91, 1.72], "In29": [-0.37, -1.42, 3.14], "O71": [-2.41, 2.53, -0.24], "O126": [-0.38, 2.35, -2.76], "O132": [3.51, 0.45, -0.91], "Si155": [3.68, 0.77, 0.67], "O95": [-1.26, 2.33, 3.12]}}, "change of HSE06's formation energy in a cell of twice the area, eV": 0.0, "higher_forms_without_the_electronic_search": {"HSE06": [{"eV_higher": 0.04, "net_spin_moment_mu_B": 0, "new_bonds_angstrom": {"Zn51–O213": 2.19, "O90–Ge246": 1.93, "O99–Ge246": 1.83, "O118–Ge246": 1.8, "O217–Ge246": 1.84, "O222–Ge246": 1.77}, "broken_bonds_angstrom": {"In39–O90": 3.39, "Zn51–O106": 2.35, "Zn59–O90": 3.21}}]}}], "to_add_to_HSE06's_formation_energies_eV": {"with Si from amorphous SiO₂ that is in equilibrium with the element O": -8.58}, "charges_tried_and_not_held": {"HSE06": {"−1": "an electron lay in the stack's own empty states, wholly or in part"}, "r²SCAN": {"+4": "a hole lay in the stack's own filled states, wholly or in part", "+3": "a hole lay in the stack's own filled states, wholly or in part", "+2": "a hole lay in the stack's own filled states, wholly or in part", "+1": "the charge or a change of bonds went elsewhere in the stack", "−1": "an electron lay in the stack's own empty states, wholly or in part"}}, "agreement_of_the_functionals": {"formation_energies_of_one_sign": "1 of 1"}, "run_times": ["r²SCAN relaxation in our DFT code (245 atoms): 102 s on 16 vCPUs (AMD EPYC).", "search of the defect's forms with the learned potential PET-MAD, 2 runs (245 atoms): 172 to 260 s each on 16 vCPUs (Intel Xeon).", "r²SCAN single point with a search for lower states in our DFT code (245 atoms): 126 s on 16 vCPUs (AMD EPYC).", "r²SCAN rough single points on the proposed forms in our DFT code, 2 runs (245 atoms): 111 to 128 s each on 16 vCPUs (AMD EPYC 9755).", "r²SCAN relaxation in our DFT code, 13 runs (245 atoms): 12 to 40 s each on one H100.", "relaxations with a learned potential, and not DFT, 2 runs (245 atoms): 7 to 14 s each on one shared H100.", "r²SCAN single point with a search for lower states in our DFT code (245 atoms): 13 s on one H100.", "HSE06 relaxation in our DFT code (245 atoms): 22 s on one H200.", "HSE06 single point with a search for lower states in our DFT code (245 atoms): 39 s on one H200.", "HSE06 relaxation in our DFT code, 5 runs (245 to 490 atoms): 16 to 39 s each on one H100.", "HSE06 single point with a search for lower states in our DFT code (245 atoms): 36 s on one H100.", "HISS single point with a search for lower states in our DFT code (245 atoms): 52 s on one H100.", "HISS single point with a search for lower states in our DFT code (245 atoms): 61 s on one H200.", "TASK single point with a search for lower states in our DFT code (245 atoms): 13 s on one H100.", "TASK single point with a search for lower states in our DFT code (245 atoms): 119 s on 16 vCPUs (AMD EPYC)."]}